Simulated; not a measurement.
{"formula": "BaPd4Au8", "space_group": "I4/mmm", "property": "electric field gradients and quadrupole couplings", "method": {"name": "r²SCAN", "program": "our DFT code", "known_error": "These runs use's own PAW data, which differ from the ground state's."}, "notes": ["The gradients are for atoms at rest. Vzz is the tensor's principal value of largest size. A coupling is the size of eQVzz/h, for the isotope's tabulated quadrupole moment Q (Stone, IAEA, INDC(NDS)-0833, 2021). A site's number counts its element's sites in the structure's order.", "Spin–orbit coupling is left out, which can move the gradients at and beside Au. In our tests it moved some heavy elements' by next to nothing, and Bi's in Bi₂Se₃ by over half."], "caution": "Some of these results are doubtful; see the notes after them.", "structure": {"cell": {"a": 9.331, "c": 5.589}, "sites": [["Ba", "2a", 0, 0, 0], ["Pd", "8f", 0.25, 0.25, 0.25], ["Au", "8i", 0.3457, 0, 0], ["Au", "8j", 0.2748, 0.5, 0]], "relaxed_in": "r²SCAN", "starting_structure": "a calculated one from the Alexandria database"}, "values": {"sites": {"Ba": {"Vzz_1e21_V_per_m2": 1.59, "asymmetry": 0.0, "isotope": "137Ba", "quadrupole_coupling_size_MHz": 9.06, "highest_NQR_line_MHz": 4.53}, "Pd": {"Vzz_1e21_V_per_m2": -5.31, "asymmetry": 0.68, "isotope": "105Pd", "quadrupole_coupling_size_MHz": 84.7, "highest_NQR_line_MHz": 23.6}, "Au1": {"Vzz_1e21_V_per_m2": -12.7, "asymmetry": 1.0, "isotope": "197Au", "quadrupole_coupling_size_MHz": 168, "highest_NQR_line_MHz": 97.0}, "Au2": {"Vzz_1e21_V_per_m2": -20.2, "asymmetry": 0.19, "Vzz_axis": "at right angles to c", "isotope": "197Au", "quadrupole_coupling_size_MHz": 267, "highest_NQR_line_MHz": 134}}}, "ground_state": {"method": "r²SCAN", "program": "our DFT code", "energy_above_hull_meV_per_atom": 31, "magnetic_order": "none"}, "notes_on_the_results": {"notes": ["By Löwdin's projections in our DFT code, Au1's d orbitals hold 9.77 electrons, and dxy + dx²−y² − (dxz + dyz)/2 − dz² is +0.03, with z along the axis of Vzz; Au2's d orbitals hold 9.74 electrons, and dxy + dx²−y² − (dxz + dyz)/2 − dz² is +0.03, with z along the axis of Vzz. These counts move charge from anions to cations, so they compare only between sites with like neighbours, and to about 0.03 electron. A positive imbalance makes Vzz more positive, but uneven p orbitals, which aren't counted, often outweigh it.", "The gradient at Pd is what is left of large parts that cancel. In our repeats of gradients over 0.3 × 10²¹ V/m² that passed our other checks, our DFT code's and VASP's sizes differed by over a quarter at 3 of 36 sites of Pd.", "The gradient at Au1 and Au2 is less sure than the known error says. Those of linear gold(I) were 11 to 38% too small, and those of square-planar gold(III) up to 1.9 mm/s off, most of all where the measured one is near zero.", "At Ba and Pd, a coarser mesh of k-points may change the gradient by up to a quarter, or by 0.04 × 10²¹ V/m² where it is small.", "Where the asymmetry is near 1, Vzz's sign and axis say little."]}, "run_times": {"this_property": ["Our DFT code, r²SCAN single point with electric field gradients (13 atoms, 768 k-points): 2.2 min on 4 vCPUs (Intel Xeon).", "Our DFT code, r²SCAN single point with electric field gradients on a coarser k-mesh as a check (13 atoms, 360 k-points): 23 s on 4 vCPUs (Intel Xeon).", "Our DFT code, r²SCAN single point (13 atoms, 360 k-points): 66 s on 4 vCPUs (Intel Xeon).", "Together these used 15 vCPU-minutes."]}}